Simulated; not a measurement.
{"formula": "Ba3HfF10", "space_group": "Cmcm", "property": "point defect", "of": {"defect": "Nb on Hf's site"}, "method": {"name": "HSE06 supercell at one k-point, with the atoms held where r²SCAN left them after a search in PBEsol, and corrected for its size", "program": "VASP 6.6.1, with our DFT code for the band gap and the permittivities, and pydefect 0.10.1 for the correction"}, "notes": ["Charges from +1 to −1 were calculated, in a supercell of 56 atoms whose images lie 10.6 Å apart. There, at one mean-value k-point, away from Γ, VASP relaxed twelve defect structures with PBEsol, and then, with r²SCAN, the best at each charge that the defect held. A relaxation stops, often at its first step in the second functional, once it is predicted to gain under 4 meV more in the first or 8 meV in the second, and that gain is counted. One that runs out of steps may have up to 50 meV left. The size correction (after Kumagai and Oba) uses a static permittivity of 8.1 to 13.9 by axis.", "Where Nb has a partly filled d or f shell, its levels are less sure, since its structures and spins come from semilocal functionals, and a hybrid too can misplace such a shell.", "Each charge's spin was chosen at a k-point that splits degenerate levels, and in PBEsol unless another came close there, so a higher one may be the true one. Only the nearest neighbours are listed, so longer bonds may be left out.", "The remaining notes are on the crystal's structure and ground state.", "The gap of a halide in r²SCAN is typically 25 to 35% too narrow, by our tests."], "caution": "Some of these results are doubtful; see the notes after them.", "values": {"host_band_gap_eV": 8.95, "stable_charges": [1, 0, -1], "transition_levels": [{"charges": "+1/0", "above_valence_band_eV": 4.76, "below_conduction_band_eV": 4.19}, {"charges": "0/-1", "above_valence_band_eV": 7.24, "below_conduction_band_eV": 1.71}]}, "structure": {"cell": {"a": 10.964, "b": 13.302, "c": 6.084}, "sites": [["Ba", "4c", 0, 0.1117, 0.25], ["Ba", "8g", 0.2133, 0.3884, 0.25], ["Hf", "4c", 0, 0.68, 0.25], ["F", "8e", 0.1387, 0, 0], ["F", "8f", 0, 0.3976, 0.0394], ["F", "8g", 0.1621, 0.5961, 0.25], ["F", "16h", 0.1165, 0.2315, 0.5412]], "relaxed_in": "r²SCAN", "starting_structure": "a guess, made by putting other elements into another crystal's structure, and relaxing or resizing it with learned potentials"}, "ground_state": {"method": "r²SCAN", "program": "our DFT code", "energy_above_hull_meV_per_atom": 4, "magnetic_order": "none"}, "notes_on_the_results": {"notes": ["VASP then ran HSE06 on three of the defect's structures and on the perfect cell, with the atoms held. Those are the states that were stable in r²SCAN or might become so, with any other spin that lay lowest in PBEsol but that neither of the two could hold, and the hybrid hasn't tested any other charge. The valence-band top is the perfect cell's highest level, moved by r²SCAN's step from its k-point to the true top, and the gap of 9.0 eV is HSE06's by our DFT code. These values leave out spin–orbit coupling, which hardly changes the ground state's gap.", "As the Fermi level rises through the gap, the defect's charge goes from +1 to 0, then −1. (+1/0) lies 4.76 eV above the valence-band top and 4.19 eV below the conduction-band bottom. (0/−1) lies 7.24 eV above the valence-band top and 1.71 eV below the conduction-band bottom.", "Counting from the valence-band top, the study from r²SCAN's energies, in the same gap, has (+1/0) at 4.91 eV; (0/−1) at 7.27 eV.", "At a charge of +1, it has 8 F at 1.98 to 2.07 Å, where Hf had 8 F at 2.04 to 2.15 Å. At a charge of 0, with one unpaired electron and 97% of the atoms' spin on one Nb, it has 8 F at 2.03 to 2.15 Å, where Hf had 8 F at 2.04 to 2.15 Å. At a charge of −1, with two unpaired electrons and 95% of the atoms' spin on one Nb, it has 8 F at 2.08 to 2.36 Å, where Hf had 8 F at 2.04 to 2.15 Å.", "HSE06 often makes so wide a gap too narrow, by a few tenths of an eV or, in the widest, by over 2 eV, so levels may lie further from one edge or both than is given, and one just inside the true gap may be missed."], "on_the_method": {"known_error": "Twenty donors' levels were 0.13 eV from measured ones on average, but the eight deeper than 0.1 eV were 0.3 off and the worst 1.2."}}, "run_times": {"this_property": ["Our DFT code, r²SCAN single point (28 atoms, 24 k-points): 13 s on 4 vCPUs (AMD EPYC).", "Our DFT code, HSE06 single point with band energies (28 atoms, 3×3×3 k-mesh, bands at 1 k-point): 2.8 min on 16 vCPUs (AMD EPYC).", "Our DFT code, r²SCAN single point with band energies (28 atoms, 54 k-points, bands at 4 k-points): 26 s on 4 vCPUs (AMD EPYC).", "Our DFT code, r²SCAN DFPT Γ-point phonons, permittivity and Born charges with their ground state (28 atoms, 24 k-points, further k-points of its own for the field's response): 64 s on 16 vCPUs (AMD EPYC).", "pydefect, finite-size charge corrections, 13 runs: 2 to 3 s each on 4 vCPUs (AMD EPYC), summing to 32 s.", "Its runs, timed or not, include those on the perfect crystal, and the semilocal search for the defect's structures."]}}